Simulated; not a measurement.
{"formula": "ZrAl2Si", "space_group": "I-4m2", "property": "orbital make-up of the electronic states", "method": {"name": "r²SCAN, with Löwdin's projections of the states", "program": "our DFT code", "known_error": "In our tests on 61 crystals, our DFT code and VASP agreed within 0.05 eV on a centre and 1 point on a share nine times in ten, but another choice of orbitals often changes a share by 10 to 60% of itself, and typically moves a centre by 0.1 eV, or by 0.3 for an early metal's d and 0.7 for a metal's p."}, "notes": ["Our DFT code projects the states on free atoms' orbitals, made orthogonal by Löwdin's method, and our own script averages over energy, so counts and shares are approximate.", "A shell's centre is the mean energy of the middle 80% of its filled states, over all its element's atoms, and its marks are the means around their 10% and 90% points. Its count includes its share of the bonds, so a formally empty shell has one too.", "Energies are from the Fermi level, and states are counted down to −17 eV. A shell may have gaps between its marks, so its centre is a mean and needn't be a level. Weight in a distant band can pull a mark far out, and the centre too.", "Densities of states are of both spins, and are converged to about 5%, except beside narrow peaks and in dips. Those at the Fermi level are averaged over about 0.1 eV, so beside a steep edge they take in its tail.", "The rest of the states lies in shells that aren't named, such as most elements' outer s, or in no orbital, as between the atoms. Most metals' empty p shells aren't projected on, so their neighbours' counts and shares take in part of that weight."], "caution": "The crystal's structure or ground state is in some doubt; see the notes after the results.", "values": {"filled_shells": {"Zr 4d": {"electrons_per_atom": 3.6, "centre_eV": -2.86, "lower_mark_eV": -6.6, "upper_mark_eV": -0.9}, "Al 3p": {"electrons_per_atom": 1.9, "centre_eV": -4.64, "lower_mark_eV": -9.7, "upper_mark_eV": -1.8}, "Si 3p": {"electrons_per_atom": 2.8, "centre_eV": -4.16, "lower_mark_eV": -7.7, "upper_mark_eV": -1.7}}, "states_at_the_fermi_level_per_eV_per_atom": 0.21, "mean_states_per_eV_per_atom_in_ranges_from_the_fermi_level": {"−1.5 to 0 eV": 0.22, "−0.3 to 0 eV": 0.13, "0 to 0.3 eV": 0.32, "0 to 1.5 eV": 0.5}, "shares_at_the_fermi_level_percent": {"Zr 4d": 54, "Al 3p": 20, "Si 3p": 5, "the rest": 20}, "states_at_the_fermi_level_per_eV_per_atom_of_its_element": {"Zr 4d": 0.46, "Al 3p": 0.086, "Si 3p": 0.043}}, "structure": {"cell": {"a": 3.897, "c": 8.647}, "sites": [["Zr", "2a", 0, 0, 0], ["Al", "2b", 0, 0, 0.5], ["Al", "2c", 0, 0.5, 0.25], ["Si", "2d", 0, 0.5, 0.75]], "relaxed_in": "r²SCAN", "starting_structure": "a calculated one from the Materials Project"}, "ground_state": {"method": "r²SCAN", "program": "our DFT code", "energy_above_hull_meV_per_atom": 52, "magnetic_order": "none"}, "notes_on_the_results": {"notes": ["Within 1.5 eV of the Fermi level the density of states, per eV and atom and averaged over about 0.1 eV, is highest (0.63) at +0.70 eV. Within 1.5 eV of the Fermi level it is lowest (0.11) at −0.25 eV.", "The remaining notes are on the crystal's structure and ground state.", "Another structure of this formula, one from Alexandria in space group I4/mmm, lies 10 meV per atom below the crystal."]}, "run_times": {"this_property": ["Our DFT code, r²SCAN single point with density of states (4 atoms, 10×10×10 k-mesh, 19×19×19 k-mesh for the density of states): 36 s on 4 vCPUs (Intel Xeon)."]}}